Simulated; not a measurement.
{"formula": "Mn2TeSe3", "space_group": "P-3m1", "property": "magnetocrystalline anisotropy and orbital moments", "method": {"name": "r²SCAN with spin–orbit coupling, in the projected form, by second variation, summed by tetrahedra, without the spins' canting", "program": "dft", "known_error": "On 20 ferromagnetic metals in our tests, given their measured structures and orders, it had the measured easy direction for 16 and the anisotropy constant within a factor of two for 10, but another order can reverse its sign. r²SCAN has no unique form for spins that can tilt. On 60 random magnets with small cells, in the DFT code but with smearing, older PAW data and coarser k-meshes, the spin–orbit part in its multicollinear form, which we trust less, differed from the projected form's by a median of 21%, and had the other sign for 6."}, "notes": ["These values belong to the calculated collinear order, which may well not be the real one, and another order would have others.", "The anisotropy field is 2K/M, the magnetic hardness is √(K/μ₀M²), and the bound on the energy product is for a coercivity as large as that field.", "The anisotropy is for 0 K, and includes the dipolar energy. We haven't tested the orbital moments against measurements.", "An element's sites are numbered as they come in the structure.", "The remaining notes are on the crystal's structure and ground state.", "Without a U, r²SCAN+rVV10 can turn an insulating sulfide or selenide with moments into a metal, as r²SCAN did GaV₄S₈ in our tests, though most such metals had no gap in HSE06 either.", "r²SCAN+rVV10 can give a metal moments that are too large, or that the real one lacks, and can choose the wrong order.", "r²SCAN's large moments on Mn made several metals' volumes over 5% too large in our tests."], "caution": "The crystal's structure or ground state is in some doubt; see the notes after the results.", "structure": {"cell": {"a": 7.3, "c": 5.769}, "sites": [["Mn", "1a", 0, 0, 0], ["Mn", "3e", 0.5, 0, 0], ["Te", "2d", "1/3", "2/3", 0.2927], ["Se", "6i", 0.1688, 0.8312, 0.7673]], "relaxed_in": "r²SCAN+rVV10", "starting_structure": "a calculated one from the Alexandria database"}, "values": {"anisotropy_constant_MJ_per_m3": 3.85, "anisotropy_energy_meV_per_magnetic_atom": 1.6, "easy_axis": "c", "direction_is_clear_of_the_k_point_error": true, "anisotropy_field_T": 18, "magnetic_hardness_parameter": 4.1, "bound_on_the_energy_product_kJ_per_m3": 57, "spin_magnetisation_T": 0.54, "orbital_moments_μB": {"spins along c": {"Mn1": 0.029, "Mn2": 0.04, "Te": 0.053, "Se": 0.018}, "spins along a": {"Mn1": 0.023, "Mn2": 0.039, "Te": 0.04, "Se": 0.012}}}, "ground_state": {"method": "r²SCAN+rVV10", "program": "dft", "energy_above_hull_meV_per_atom": 44, "magnetic_order": "ferromagnetic"}, "notes_on_the_results": {"notes": ["Spin–orbit coupling is added to the collinear state by second variation. In r²SCAN the spin moments within atomic spheres are Mn1 3.55, Mn2 3.38, Te −0.22, Se −0.18 μB.", "The easy axis is c. Spins at right angles to it, along a, cost 1.60 meV per magnetic atom more, so K = 3.85 MJ/m³, to within about 0.14 from the k-points and how they are summed.", "In meV per magnetic atom, the energy along a less that along c is made of +1.53 from spin–orbit coupling in second variation with smearing, +0.12 from removing the smearing and −0.05 from the dipolar fields between the atoms (without a sample's shape). Half the change in each element's spin–orbit energy is Mn +0.03, Te +0.75, Se +0.55. That splits what two elements cause together equally between them, and would add up to the first part if second order were exact.", "Orbital moments are means over a site's atoms, projected on orthogonalised (Löwdin) atomic orbitals, in second variation, and positive where parallel to the atom's spin.", "The dipolar part is summed over the spin density of the run without spin–orbit coupling. It leaves out each atom's field on itself, taking an atom to be all the points that lie nearest to it.", "In its projected form, r²SCAN sees the spin density only along the direction that is being tested, so a tilt of the spins away from that direction has no exchange field. Symmetry lets the spins cant when they lie along some of these directions. The projected form leaves out the energy of that canting, which can exceed the whole anisotropy, and reverse its sign.", "The finest k-mesh has 4,725 points. The directions' energies are summed on it by tetrahedra, which have no smearing but converge more slowly with the k-mesh. The density, the spin and orbital moments and the elements' shares have a Gaussian smearing of 0.1 eV. The PAW data and the cutoff, of 528 eV, are the defaults of the DFT code.", "The remaining notes are on the crystal's structure and ground state.", "The crystal's relaxation moved far from the starting structure."]}, "run_times": {"this_property": ["r²SCAN single point (12 atoms, 175 k-points, spin-polarised): 71 s on 8 vCPUs (Intel Xeon).", "NumPy and SciPy, dipolar sum over the spin density: 15 s on 8 vCPUs (Intel Xeon).", "r²SCAN single point with force-theorem magnetic anisotropy, continued from the converged state, 2 runs (12 atoms, 175 k-points, spin-polarised): 2.9 min (1,400-point k-mesh for the non-self-consistent bands) and 5.5 min (4,725-point k-mesh for the non-self-consistent bands) on 8 vCPUs (Intel Xeon).", "Together these used 78 vCPU-minutes."]}}